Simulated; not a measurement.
{"formula": "Nd3Te4", "space_group": "I-43d", "property": "relaxed structure and ground state", "method": {"name": "PBE+D3", "program": "our DFT code", "in_general": "The crystal is relaxed with density functional theory in our DFT code, a plane-wave PAW code, using PBE+D3, with spin. That is PBE, a GGA functional, with the D3(BJ) correction for dispersion forces. DFT starts from a learned potential's guess (PET-MAD or PET-OMat) where that lies near the starting structure, and from the starting structure too where the guess goes far. A few collinear magnetic orders are tried wherever a moment survives, and the relaxation keeps the starting symmetry unless such an order lowers it. All this is at 0 K, for perfectly ordered crystals, without zero-point energy, spin–orbit coupling or a Hubbard U.", "caveats": ["Holding 4f in the core can leave false steps in formation energy against La and Lu, which keep it in the valence. We haven't measured them in PBE+D3. A frozen 4f shell overstates the lanthanides' contraction. In our r²SCAN tests against measured cells, insulators' volumes were typically 2% too large with Pr or Nd and 1 to 2% too small with Dy to Tm, against 0.5% too large with Y, La or Lu.", "Our PAW files hold the 4f electrons of Nd in the core, as those of a trivalent ion, so its 4f moments and levels are left out unless a method treats that shell by name."]}, "notes": ["Nd is calculated as trivalent, with its 4f electrons held in the core, so their moment and levels are left out. Its PAW file is pslibrary's, regenerated by Quantum ESPRESSO 7.5's atomic code with an added f projector that was set by agreement with VASP.", "Holding 4f in the core can leave false steps in formation energy against La and Lu, which keep it in the valence. We haven't measured them in PBE+D3. A frozen 4f shell overstates the lanthanides' contraction. In our r²SCAN tests against measured cells, insulators' volumes were typically 2% too large with Pr or Nd and 1 to 2% too small with Dy to Tm, against 0.5% too large with Y, La or Lu."], "structure": {"cell": {"a": 9.409}, "sites": [["Nd", "12a", 0.375, 0, 0.25], ["Te", "16c", 0.0757, 0.0757, 0.0757]], "relaxed_in": "PBE+D3", "starting_structure": "a measured one from the Crystallography Open Database", "before_relaxation": {"space_group": "I-43d", "cell": {"a": 9.43}, "sites": [["Nd", "12a", 0.375, 0, 0.25], ["Te", "16c", 0.083, 0.083, 0.083]]}}, "values": {"volume_Å3_per_atom": 29.75, "density_g_per_cm3": 7.52, "formation_energy_eV_per_atom": -1.474, "band_gap_eV": 0.0, "magnetic_order_without_4f_moments": "none"}, "measured": ["Measured at an unlisted temperature: a = 9.430 Å (Inorganic Materials (USSR) 2, 1506, 1966; COD 1539507). The relaxed volume is 0.7% smaller. In the measured cell, the relaxed fractional coordinates put every atom within 0.12 Å of its measured place."], "notes_on_the_results": {"notes": ["Relaxed Nd₃Te₄: space group I-43d, 14 atoms in the primitive cell, 29.75 Å³ per atom, 7.52 g/cm³", "Neighbours: Nd has 8 Te (4 at 3.18 and 4 at 3.34 Å). Te has 6 Nd (3 at 3.18 and 3 at 3.34 Å).", "Formation energy: −1.474 eV per atom, from double hcp Nd (space group P6_3/mmc) and trigonal Te (space group P3_121).", "Magnetism: no moments. No lower state came from starting with parallel or opposed spins. Nd's 4f moment is left out, since its 4f electrons are held in the core.", "Band gap (PBE+D3): none, so it is a metal. The density of states at the Fermi level, averaged over about 0.1 eV, is 0.68 per eV per atom."]}, "run_times": {"this_calculation": ["Our DFT code, PBE+D3 single point, 9 runs (14 atoms): from 11 s (128 k-points, light settings) to 1.9 min (5×5×5 k-mesh, spin-polarised, light settings) on 4 vCPUs, summing to 5.0 min.", "Our DFT code, PBE+D3 single point, 3 runs (spin-polarised, light settings): from 71 s (14 atoms, 5×5×5 k-mesh) to 3.0 min (28 atoms, 64 k-points) on 16 vCPUs (Intel Xeon), summing to 6.6 min.", "Our DFT code, PBE+D3 relaxation (14 atoms, 5×5×5 k-mesh, 4 steps): 98 s on 4 vCPUs (Intel Xeon).", "Our DFT code, PBE+D3 single point with band energies (14 atoms, 5×5×5 k-mesh, bands at 29 k-points): 61 s on 4 vCPUs (Intel Xeon).", "s-dftd3, D3 dispersion energies at several volumes (14 atoms): 1 s on 4 vCPUs (Intel Xeon).", "Together these used 2.3 vCPU-hours."]}}